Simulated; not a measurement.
{"film": "amorphous In–Ga–Zn oxide (In:Ga:Zn = 4:2:3)", "defect": "one added H", "method": "Plane-wave PAW DFT in VASP 6.6.1, with the potentials In_d, Ga_d_GW, Zn, O and H, at 450 eV, in a periodic amorphous cell of about 72 metal atoms, made self-consistent at the one k-point (¼, ¼, ¼). Each run begins with a rough one in PBEsol, which in a charged cell gives a BRMIX warning, as it starts from neutral atoms. Every run is a single point at a structure that r²SCAN relaxed in our DFT code, in a cell that a learned potential had quenched. A defect's structure is a minimum from a search about one site. It needn't be the lowest there, nor its charge the stable one. The cell has one defect for about 100 O, and a uniform background cancels any charge. Its O are matched to the perfect film's by the least movement, which also names any vacant site, and a distance from the defect is from the nearest of that site and its H. r²SCAN and LAK are meta-GGAs, and HSE06 is a screened hybrid. A quadrupole coupling, as NMR sees it, is C_Q = eQV_zz/h, where V_zz is the largest principal value in size of the electric field gradient at the nucleus, with the atoms at rest and no spin. η is that tensor's asymmetry, from 0 to 1, and near 1 the sign of C_Q means little. Q is 2.85783 for ²H, −25.58 for ¹⁷O, 772 for ¹¹⁵In, 107 for ⁷¹Ga and 122 for ⁶⁷Zn, in mb (Pyykkö, Mol. Phys. 116, 1328, 2018), the last good to 8%. The cores are frozen, so their polarisation is left out. The atoms described are any H, any hydroxyl's O, the nearest metal to any H on metal and, where electrons are trapped, the nearby metal or pair of metals whose spheres gain most s electrons in r²SCAN. Beside an H, those must also match the metals that hold the electrons in our DFT code. If that leaves no O or no metal, the most changed one is added, which is that within 4 Å whose 1s level the defect moves most, up or down. In, Ga and Zn count as bonded to O within 2.65, 2.35 and 2.5 Å, and to H within 2.45, 2.2 and 2.25, and H to O within 1.3.", "film's_making": "The film is modelled by 6 cubic, periodic and stoichiometric cells of 168 atoms, with no surface and no hydrogen of their own. A learned potential cooled each from a melt, at 10 K/ps from 1,900 to 700 K, at no pressure. 2 more of this film's cells were dropped for beginning to crystallise. r²SCAN relaxed the cells to zero pressure, though a cube keeps a shear stress of about 1 GPa, and aged them: it put a vacancy (neutral, and +2) or a proton at each O, or a hydride beside each metal atom, relaxed, undid that and relaxed again, and kept any form that was over 0.04 eV lower with no O–O or metal–metal bond. A wider search can still find lower ones. A sputtered or ALD film isn't made so, and its structure may differ.", "known_errors": "Against PySCF's r²SCAN with all electrons in 11 small molecules, the gradients at In, Ga and Zn were on average 10 to 12% too small with the usual potentials, and 2 to 4% with semicore ones, which free the next s and p shells. With either they were about 4% too small at O, and 3% too large at H. In four cells of amorphous InGaZnO₄, semicore potentials raised In's by 10%, Ga's by 9% and Zn's by 4%. No value here is corrected for that. In five defects' cells with the usual potentials, a cutoff of 600 eV or four k-points moved an element's in r²SCAN by under 1% on average. No larger cell was tried, and no second code has repeated a film.", "lab_check": "Against seven measured couplings of Zn, Ga and O in crystalline oxides and hydroxides, r²SCAN's median miss was 20%, which misses our bar of 15%, LAK's 20% and HSE06's 18%. r²SCAN's were 20 to 26% too small at three Ga, 43% at the one Zn, and up to 17% too large at three O. With semicore potentials, which we tried afterwards, its median miss was 18%. We found none at In or H, or in a film.", "series": "Quadrupole couplings: added H atoms in amorphous In–Ga–Zn oxide (In:Ga:Zn = 4:2:3)", "cell": {"name": "cell 3, site 76", "atoms_with_no_defect": "In32 Ga16 Zn24 O96", "side_Å": 13.0, "film's_density_g/cm³": 6.04}, "charge": "+1", "hydrogen_is": "a hydroxyl", "atoms_within_4_Å_of_the_defect_or_described_below,_by_their_numbers_in_this_cell,_xyz_in_Å": "H 168: 0.00 0.00 0.00; O 88: 0.84 0.49 -0.28; O 157: -1.18 -1.04 0.61; Zn 61: 0.36 0.05 -2.42; In 0: 2.18 -0.16 1.27; Zn 51: 0.87 2.44 -0.06; In 16: -1.28 -0.11 2.39; O 72: -1.51 0.33 -2.32; O 79: -1.08 2.62 -0.13; Ga 39: -2.15 1.62 -1.23; O 94: 0.45 1.04 2.74; O 76: 1.15 -1.69 2.16; In 26: -0.24 -2.90 1.00; Zn 54: -2.92 -1.17 -0.37; O 156: 1.80 -1.25 -2.33; O 107: 0.03 -3.03 -1.17; O 80: -3.47 0.68 -0.29; O 143: 3.69 -0.42 -0.15; O 116: -2.74 1.28 2.60; Ga 33: 3.44 -0.55 -1.95", "nuclei": [{"nucleus": "²H of atom 168", "is": "a hydroxyl's H", "neighbours_(and_how_many_O_each_metal_has)": "nearest O at 1.005 and 1.69 Å; its O has Zn at 1.97 Å (4 O), In at 2.15 Å (5 O), Zn at 2.24 Å (4 O)", "C_Q_MHz": {"r²SCAN": 0.183, "LAK": 0.181, "HSE06": 0.184}, "η": {"r²SCAN": 0.08, "LAK": 0.09, "HSE06": 0.08}}, {"nucleus": "¹⁷O of atom 88", "is": "a hydroxyl's O", "neighbours_(and_how_many_O_each_metal_has)": "Zn at 1.97 Å (4 O), In at 2.15 Å (5 O), Zn at 2.24 Å (4 O); H at 1.005 Å", "from_the_defect_Å": 1.0, "in_the_perfect_film": "Zn at 1.87 Å (4 O), Zn at 1.99 Å (4 O), In at 2.03 Å (4 O)", "moved_from_there_Å": 0.4, "in_the_perfect_film_in_r²SCAN": {"C_Q_MHz": 5.43, "η": 0.9}, "C_Q_MHz": {"r²SCAN": -4.65, "LAK": -4.9, "HSE06": -4.68}, "η": {"r²SCAN": 0.92, "LAK": 0.82, "HSE06": 0.94}}, {"nucleus": "⁶⁷Zn of atom 51", "is": "the most changed metal within 4 Å", "neighbours": "O at 1.88, 1.96, 1.97 and 2.02 Å; nearest metal Zn at 2.98 Å", "from_the_defect_Å": 2.59, "in_the_perfect_film": "O at 1.87, 1.91, 1.99 and 2.03 Å; nearest metal Zn at 3.01 Å", "moved_from_there_Å": 0.09, "in_the_perfect_film_in_r²SCAN": {"C_Q_MHz": -17.3, "η": 0.71}, "C_Q_MHz": {"r²SCAN": -16.8, "LAK": -17.0, "HSE06": -17.3}, "η": {"r²SCAN": 0.44, "LAK": 0.46, "HSE06": 0.43}}], "other_atoms_within_4_Å": {"columns": "the atom (and its neighbours), its distance from the defect in Å, C_Q in MHz in the perfect film in r²SCAN, the same here in r²SCAN, LAK and HSE06, and η here in r²SCAN", "rows": ["O 157 (In2Zn) 1.69 5.25 -3.01 -2.86 -3.18 0.97", "Zn 61 (4 O) 2.45 33.9 44.0 44.8 44.4 0.41", "In 0 (5 O, was 4 O) 2.53 335 308 305 326 0.49", "In 16 (4 O) 2.71 -281 -225 -223 -242 0.94", "O 72 (GaZn2) 2.79 4.73 4.66 4.42 4.79 0.28", "O 79 (Ga2Zn) 2.84 5.31 5.31 4.91 5.54 0.69", "Ga 39 (4 O) 2.96 -15.4 12.7 12.9 13.5 0.93", "O 94 (In3Ga, was In2Ga) 2.97 2.80 -2.02 -1.92 -2.09 0.77", "O 76 (In2Zn) 2.98 3.96 4.12 3.77 4.36 0.26", "In 26 (6 O) 3.08 -298 -223 -222 -233 0.70", "Zn 54 (4 O) 3.17 -11.0 -13.9 -14.2 -14.4 0.47", "O 156 (Ga2Zn) 3.20 5.41 5.87 5.48 6.05 0.43", "O 107 (InGa2) 3.24 5.08 5.06 4.72 5.30 0.08", "O 80 (In2GaZn) 3.55 2.54 2.36 2.29 2.39 0.31", "O 143 (In2Ga, was In3Ga) 3.71 3.19 3.97 3.52 4.26 0.77", "O 116 (In3) 3.99 4.68 4.77 4.29 5.07 0.29", "Ga 33 (4 O) 3.99 8.6 5.7 5.7 5.9 0.90"]}, "run_times": ["r²SCAN ground state, with core levels and field gradients, in VASP, 2 runs (168 to 169 atoms): 659 to 706 s each on 16 vCPUs (AMD EPYC).", "LAK ground state, with core levels and field gradients, in VASP (169 atoms): 618 s on 16 vCPUs (AMD EPYC).", "HSE06 ground state, with core levels and field gradients, in VASP (169 atoms): 2,206 s on 16 vCPUs (AMD EPYC)."]}